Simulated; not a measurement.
{"material": "amorphous SiO₂/largely crystalline HfO₂ with an oxide layer of 75% Nb and 25% Te", "family": "dipole layers between amorphous silica and largely crystalline hafnia", "design": {"dopant": "Te", "codopant": "Nb", "share": 75}, "added_cations_1e14_per_cm2": {"Nb": 5.44, "Te": 1.81}, "method": "Learned potentials made this structure. NEP89 quenched the two films, and PET-MAD relaxed them, and then, with every mass set to 25 u, melted the middle of the stack at 5000 K, held it at 3200 K for 4.5 ps, cooled it to 1400 K in 9 ps and then to 100 K, and relaxed it. r²SCAN at 500 eV (PAW, Γ point, dipole correction) then relaxed it for up to 12 steps, towards 0.12 eV/Å. Atoms tagged 0 stayed where the potentials put them, and those tagged 2 moved as one body. The undoped stacks' and crystalline oxides' values were calculated beforehand in the DFT code, with the same PAW files. A threshold shift is the vacuum step of a blank, which is the same stack with a layer of HfO₂, less this stack's.", "check_against_measurements": "This method missed its check: for six elements, differences between mean shifts were 0.32 V off, where 0.25 was allowed and predicting no change gives 0.44. That supports a large change's direction, and not its size. The other quantities are unchecked. No measured shift was compared for Nb. No measured shift was compared for Te.", "limits": "There is no silicon channel, gate metal or fixed charge, and the layer was put at the interface by hand. The potentials have no explicit long-range electrostatics. PET-MAD's energies favour large dipoles more than r²SCAN's do, so it probably exaggerates differences between layers. The slab's free faces can set its gap. The melt's height is fixed by an assumed volume for each oxide, which the added thickness mostly repeats.", "note": "This is one small glass. Its step scatters from glass to glass by 0.6 to 1.2 V, depending on the layer, so only the mean of many is a prediction. A state's shares are as the DFT code divides it among the atoms, and another division would give other shares.", "zero_of_the_shifts": "The blank only adds HfO₂ to HfO₂, which should shift nothing, yet its vacuum step lies 0.26 ± 0.05 V from that of the stack with no layer, for an unknown cause. So the zero of these shifts is unsure by about that much, and those from the blank were mostly more negative than the measured ones.", "threshold_shift_of_all_cells_V": {"mean": -0.487, "standard_error": 0.064, "cells": 126, "mean_from_the_stack_with_no_layer": -0.21}, "r2SCAN": {"vacuum_step_hafnia_less_silica_eV": -1.249, "slab_gap_eV": 3.19, "highest_filled_state_shares": {"Si": 0.02, "O": 0.71, "Hf": 0.02, "Te": 0.22, "Nb": 0.04}, "lowest_empty_state_shares": {"Si": 0.01, "O": 0.33, "Hf": 0.02, "Te": 0.0, "Nb": 0.64}, "threshold_shift_V": -0.018, "largest_force_left_eV_per_angstrom": 0.113, "dopants": {"Nb": {"effective_coordination_number": 4.42, "oxygen_bond_angstrom": 1.893, "share_of_its_oxygens_on_Si": 0.21, "share_of_its_oxygens_on_Hf": 0.46}, "Te": {"effective_coordination_number": 3.45, "oxygen_bond_angstrom": 1.921, "share_of_its_oxygens_on_Si": 0.38, "share_of_its_oxygens_on_Hf": 0.25}}, "Si_O_Si_bridges": 43, "oxygens_on_one_Si": 10, "O_O_bonds": 0}, "structure_from_the_learned_potentials": {"cell_angstrom": [10.5, 10.5, 30.0], "elements": "Si O Si O O O O O O Si O O Si O O O Si O O O Si O O O Si O O O O O Si O Si Si Si Si Si Si O O O O O Si Si O O O Si O O Si O Si Si O O Si O Si O O O O Si O O O O O Si O O O O Hf O O O O Hf O O Hf O Hf Hf O O O O O Hf O Hf O Hf O Hf Hf Hf O Hf O Hf O Hf O Hf O O Hf O O Hf O Hf O O O O O O Hf Hf Hf Hf O O O O Hf O O O O O O O O O Hf O O O O O O Te O O Te O O O O O O Nb Nb Nb O Nb O O O O Nb O Nb O", "tags": "110101100111101110000000111110101111000111001001001010011001101110010001122221121222121211112112111212122211222112112211121112211222222211112212111111111111111111111111111", "positions_angstrom": [[0.451, 4.697, 12.903], [7.178, 4.495, 12.016], [9.562, 9.841, 6.567], [10.097, 8.377, 12.006], [8.583, 8.67, 5.959], [0.556, 0.3, 12.354], [2.148, 10.211, 10.379], [3.155, 3.699, 8.122], [9.185, 4.072, 5.862], [2.456, 6.648, 10.743], [6.25, 0.902, 11.164], [0.03, 3.176, 12.329], [7.296, 7.512, 9.757], [2.905, 9.26, 7.855], [3.209, 7.86, 9.996], [5.713, 3.494, 9.862], [3.186, 9.355, 9.448], [1.441, 1.63, 7.558], [7.373, 2.01, 6.042], [2.531, 6.176, 7.572], [7.741, 3.559, 6.493], [5.068, 5.57, 7.852], [2.299, 7.861, 5.631], [6.284, 1.317, 8.313], [2.063, 0.381, 11.856], [1.187, 2.989, 9.821], [6.858, 8.797, 10.636], [1.808, 4.633, 11.905], [9.483, 9.836, 14.112], [8.574, 0.166, 7.584], [5.748, 9.889, 10.985], [7.752, 3.458, 8.149], [4.463, 0.056, 13.575], [6.891, 2.594, 9.21], [4.624, 3.185, 13.861], [7.721, 1.406, 11.631], [7.122, 0.737, 7.057], [2.515, 6.272, 5.954], [0.587, 4.054, 7.578], [6.215, 8.078, 16.107], [2.43, 1.953, 11.797], [3.391, 5.45, 10.033], [2.121, 0.061, 5.654], [1.067, 1.28, 5.989], [10.025, 6.977, 11.2], [4.037, 5.784, 5.478], [10.129, 0.573, 5.654], [8.602, 0.057, 11.709], [3.575, 5.255, 8.406], [0.416, 9.106, 7.079], [4.481, 3.894, 12.415], [7.108, 8.424, 6.658], [5.22, 6.428, 12.566], [5.492, 5.781, 6.291], [1.964, 9.177, 6.529], [6.284, 6.312, 10.072], [5.257, 9.579, 12.518], [1.657, 3.068, 8.294], [7.347, 8.009, 8.217], [1.399, 3.119, 11.394], [8.791, 7.04, 10.186], [6.373, 9.893, 6.498], [4.637, 9.952, 9.815], [0.888, 6.713, 10.347], [9.784, 9.858, 12.502], [0.985, 2.749, 5.28], [1.237, 5.369, 5.406], [8.065, 2.296, 10.328], [6.233, 7.219, 6.025], [6.572, 4.59, 5.965], [0.334, 4.105, 5.977], [9.932, 5.813, 12.325], [7.585, 4.304, 20.863], [2.265, 8.076, 22.9], [0.502, 3.142, 24.715], [4.014, 6.962, 23.186], [5.759, 5.555, 22.701], [7.508, 7.114, 20.995], [3.896, 4.354, 20.559], [7.518, 0.335, 24.652], [5.744, 8.428, 20.567], [4.01, 3.146, 24.713], [0.508, 0.333, 24.658], [4.007, 1.711, 23.188], [7.394, 9.586, 20.877], [0.514, 6.959, 23.193], [9.182, 3.028, 20.537], [7.506, 3.145, 24.711], [2.524, 1.848, 19.15], [5.832, 6.996, 19.134], [9.204, 4.313, 18.827], [3.895, 8.146, 17.248], [9.256, 4.295, 24.288], [4.025, 7.191, 21.022], [4.183, 5.727, 19.135], [2.252, 0.299, 22.703], [7.537, 5.717, 19.376], [0.664, 4.034, 17.136], [5.762, 3.243, 20.616], [2.256, 4.294, 24.288], [0.436, 5.572, 18.585], [5.758, 2.826, 22.893], [9.526, 2.877, 17.208], [4.006, 5.586, 24.654], [0.504, 1.708, 23.186], [4.02, 8.394, 24.715], [2.279, 4.764, 15.847], [0.444, 2.132, 21.108], [5.759, 4.296, 24.282], [7.513, 8.395, 24.713], [5.764, 8.079, 22.891], [7.521, 0.366, 19.27], [4.008, 0.344, 17.496], [9.257, 5.555, 22.707], [2.24, 3.081, 20.702], [9.419, 6.823, 19.23], [9.267, 9.547, 24.284], [9.267, 8.076, 22.9], [5.878, 4.492, 19.028], [5.684, 1.727, 19.227], [1.816, 9.353, 18.917], [0.518, 8.392, 24.72], [4.063, 1.936, 21.129], [2.346, 8.344, 20.622], [9.137, 8.4, 20.526], [7.509, 1.711, 23.182], [5.766, 9.544, 24.283], [7.548, 1.818, 20.999], [0.497, 7.898, 21.157], [5.761, 0.302, 22.701], [7.505, 5.587, 24.66], [7.514, 6.962, 23.187], [4.01, 0.335, 24.656], [2.255, 2.823, 22.903], [9.262, 0.302, 22.696], [2.25, 5.55, 22.705], [3.295, 4.964, 17.587], [9.109, 9.67, 19.042], [1.173, 6.616, 16.902], [1.014, 4.517, 20.118], [0.508, 5.584, 24.665], [2.265, 9.544, 24.288], [3.923, 9.72, 20.548], [9.256, 2.829, 22.895], [7.007, 0.212, 17.046], [9.131, 8.358, 16.477], [4.814, 1.603, 13.551], [6.035, 3.76, 14.525], [3.973, 7.34, 13.573], [1.333, 9.296, 16.018], [7.746, 2.05, 13.113], [7.862, 3.823, 13.964], [0.734, 4.783, 14.453], [3.312, 6.187, 14.875], [2.226, 6.872, 19.182], [7.685, 5.801, 17.305], [4.753, 10.029, 15.061], [5.805, 9.622, 18.892], [10.077, 9.843, 15.871], [5.645, 4.883, 11.229], [5.483, 9.747, 16.818], [2.532, 7.023, 12.338], [4.016, 0.744, 19.326], [8.893, 1.882, 18.868], [7.808, 6.179, 14.478], [10.085, 1.04, 16.534], [3.408, 3.422, 14.894], [2.128, 8.193, 17.461], [2.941, 10.251, 13.062], [7.756, 7.056, 16.019], [8.285, 3.182, 15.789]]}, "structure_after_r2SCAN": {"cell_angstrom": [10.5, 10.5, 30.0], "elements": "Si O Si O O O O O O Si O O Si O O O Si O O O Si O O O Si O O O O O Si O Si Si Si Si Si Si O O O O O Si Si O O O Si O O Si O Si Si O O Si O Si O O O O Si O O O O O Si O O O O Hf O O O O Hf O O Hf O Hf Hf O O O O O Hf O Hf O Hf O Hf Hf Hf O Hf O Hf O Hf O Hf O O Hf O O Hf O Hf O O O O O O Hf Hf Hf Hf O O O O Hf O O O O O O O O O Hf O O O O O O Te O O Te O O O O O O Nb Nb Nb O Nb O O O O Nb O Nb O", "tags": "110101100111101110000000111110101111000111001001001010011001101110010001122221121222121211112112111212122211222112112211121112211222222211112212111111111111111111111111111", "positions_angstrom": [[0.341, 4.56, 12.873], [7.126, 4.415, 12.062], [9.562, 9.841, 6.567], [10.048, 8.226, 11.594], [8.583, 8.67, 5.959], [0.671, 0.012, 12.15], [2.549, 10.401, 10.321], [3.155, 3.699, 8.122], [9.185, 4.072, 5.862], [2.351, 6.544, 10.725], [6.282, 0.642, 11.067], [-0.063, 3.066, 12.228], [7.309, 7.344, 9.705], [2.905, 9.26, 7.855], [2.879, 7.861, 10.0], [5.676, 3.465, 9.848], [3.284, 9.273, 9.415], [1.441, 1.63, 7.558], [7.373, 2.01, 6.042], [2.531, 6.176, 7.572], [7.741, 3.559, 6.493], [5.068, 5.57, 7.852], [2.299, 7.861, 5.631], [6.284, 1.317, 8.313], [2.194, 0.315, 11.84], [1.25, 2.915, 9.831], [7.103, 8.59, 10.725], [1.764, 4.519, 11.974], [9.59, 9.443, 13.878], [8.574, 0.166, 7.584], [5.875, 9.594, 10.946], [7.752, 3.458, 8.149], [4.548, -0.182, 13.527], [6.868, 2.597, 9.194], [4.6, 2.937, 13.814], [7.704, 1.253, 11.55], [7.122, 0.737, 7.057], [2.515, 6.272, 5.954], [0.587, 4.054, 7.578], [6.096, 7.523, 16.093], [2.389, 1.909, 11.951], [3.402, 5.447, 10.038], [2.121, 0.061, 5.654], [1.067, 1.28, 5.989], [9.959, 6.721, 11.034], [4.037, 5.784, 5.478], [10.129, 0.573, 5.654], [8.722, 0.017, 11.587], [3.575, 5.255, 8.406], [0.416, 9.106, 7.079], [4.476, 3.689, 12.389], [7.108, 8.424, 6.658], [5.019, 6.284, 12.575], [5.492, 5.781, 6.291], [1.964, 9.177, 6.529], [6.186, 6.262, 10.082], [5.282, 9.329, 12.445], [1.657, 3.068, 8.294], [7.347, 8.009, 8.217], [1.375, 3.025, 11.412], [8.746, 6.646, 9.997], [6.373, 9.893, 6.498], [4.868, 9.438, 9.69], [0.825, 6.344, 10.247], [9.851, 9.646, 12.274], [0.985, 2.749, 5.28], [1.237, 5.369, 5.406], [7.999, 2.256, 10.329], [6.233, 7.219, 6.025], [6.572, 4.59, 5.965], [0.334, 4.105, 5.977], [9.87, 5.728, 12.318], [7.416, 3.517, 20.801], [2.11, 7.199, 22.85], [0.347, 2.266, 24.665], [3.859, 6.085, 23.137], [5.605, 4.679, 22.651], [7.364, 6.324, 20.954], [3.809, 3.574, 20.563], [7.363, -0.541, 24.602], [5.594, 7.689, 20.516], [3.855, 2.27, 24.663], [0.354, -0.543, 24.608], [3.853, 0.834, 23.138], [7.223, 8.809, 20.821], [0.359, 6.083, 23.143], [8.984, 2.246, 20.494], [7.351, 2.268, 24.661], [2.369, 1.157, 19.106], [5.659, 6.259, 19.08], [9.156, 3.638, 18.874], [3.746, 7.619, 17.031], [9.101, 3.418, 24.238], [3.856, 6.41, 20.983], [4.02, 4.997, 19.161], [2.097, -0.578, 22.653], [7.394, 4.981, 19.333], [0.489, 3.508, 17.012], [5.596, 2.471, 20.564], [2.101, 3.417, 24.238], [0.363, 4.964, 18.524], [5.603, 1.95, 22.843], [9.372, 2.32, 17.169], [3.852, 4.709, 24.604], [0.349, 0.832, 23.136], [3.865, 7.518, 24.665], [2.129, 4.352, 15.773], [0.29, 1.458, 21.05], [5.604, 3.419, 24.232], [7.359, 7.518, 24.663], [5.61, 7.202, 22.842], [7.376, -0.364, 19.216], [3.899, -0.242, 17.421], [9.102, 4.678, 22.657], [2.104, 2.359, 20.674], [9.306, 6.148, 19.217], [9.112, 8.67, 24.234], [9.112, 7.2, 22.85], [5.724, 3.768, 18.988], [5.492, 0.963, 19.216], [1.945, 8.867, 18.956], [0.364, 7.515, 24.67], [3.876, 1.135, 21.086], [2.238, 7.687, 20.644], [8.996, 7.677, 20.518], [7.354, 0.834, 23.132], [5.612, 8.667, 24.233], [7.407, 1.002, 20.957], [0.371, 7.254, 21.129], [5.606, -0.574, 22.651], [7.35, 4.711, 24.61], [7.359, 6.085, 23.137], [3.856, -0.541, 24.606], [2.1, 1.946, 22.853], [9.108, -0.575, 22.647], [2.095, 4.674, 22.655], [3.101, 4.424, 17.545], [9.019, 9.005, 19.088], [1.04, 6.119, 16.872], [1.148, 3.907, 19.944], [0.353, 4.707, 24.615], [2.11, 8.668, 24.238], [3.881, 8.977, 20.609], [9.101, 1.952, 22.845], [6.933, -0.364, 17.06], [9.023, 7.981, 16.342], [4.896, 1.365, 13.524], [5.98, 3.544, 14.518], [3.758, 7.106, 13.624], [1.259, 8.787, 15.99], [7.628, 1.822, 13.057], [7.803, 3.524, 13.981], [0.559, 4.531, 14.433], [3.11, 5.815, 14.772], [2.109, 6.346, 19.112], [7.664, 5.239, 17.29], [4.854, 9.697, 14.975], [5.646, 8.888, 18.807], [10.046, 9.379, 15.686], [5.604, 4.801, 11.266], [5.391, 9.222, 16.756], [2.376, 6.948, 12.316], [3.799, -0.028, 19.293], [8.666, 1.226, 18.77], [7.785, 5.814, 14.489], [10.011, 0.542, 16.421], [3.338, 3.097, 14.806], [2.04, 7.678, 17.446], [2.999, 10.118, 13.059], [7.687, 6.585, 16.066], [8.165, 2.71, 15.742]]}, "run_times": ["melt and quench of 2 cells with the learned potential PET-MAD, 64 runs (171 atoms): 3,088 to 7,959 s each on 4 vCPUs (AMD EPYC, Intel Xeon).", "r²SCAN relaxation, 128 runs (171 atoms): 127 to 1,144 s each on 16 vCPUs (AMD EPYC, Intel Xeon).", "HSE06 single point, 4 runs (171 atoms): 452 to 833 s each on 16 vCPUs (AMD EPYC, Intel Xeon)."]}